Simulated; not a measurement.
{"formula": "Y2ScHf3N6", "space_group": "C2/m", "property": "orbital make-up of the electronic states", "method": {"name": "r²SCAN, with Löwdin's projections of the states", "program": "our DFT code", "known_error": "In our tests on 61 crystals, our DFT code and VASP agreed within 0.05 eV on a centre and 1 point on a share nine times in ten, but another choice of orbitals often changes a share by 10 to 60% of itself, and typically moves a centre by 0.1 eV, or by 0.3 for an early metal's d and 0.7 for a metal's p."}, "notes": ["Our DFT code projects the states on free atoms' orbitals, made orthogonal by Löwdin's method, and our own script averages over energy, so counts and shares are approximate.", "A shell's centre is the mean energy of the middle 80% of its filled states, over all its element's atoms, and its marks are the means around their 10% and 90% points. Its count includes its share of the bonds, so a formally empty shell has one too.", "What a shell has below the lowest energy that is counted, as in the 2s bands of N, O and F, is left out, so its count can be short.", "Energies are from the Fermi level, and states are counted down to −12 eV. A shell may have gaps between its marks, so its centre is a mean and needn't be a level. Weight in a distant band can pull a mark far out, and the centre too.", "Densities of states are of both spins, and are converged to about 5%, except beside narrow peaks and in dips. Those at the Fermi level are averaged over about 0.1 eV, so beside a steep edge they take in its tail.", "The rest of the states lies in shells that aren't named, such as most elements' outer s, or in no orbital, as between the atoms. Most metals' empty p shells aren't projected on, so their neighbours' counts and shares take in part of that weight.", "The d shells of Y and Sc are wide enough to take in part of the neighbours' states, so their weight in the filled states and at the Fermi level can be too high.", "These states are calculated without spin–orbit coupling, which would split Hf 5d."], "values": {"filled_shells": {"Y 4d": {"electrons_per_atom": 1.7, "centre_eV": -4.15, "lower_mark_eV": -6.5, "upper_mark_eV": -0.7}, "Sc 3d": {"electrons_per_atom": 1.5, "centre_eV": -3.75, "lower_mark_eV": -6.1, "upper_mark_eV": -0.4}, "Hf 5d": {"electrons_per_atom": 2.2, "centre_eV": -4.67, "lower_mark_eV": -6.6, "upper_mark_eV": -0.8}, "N 2p": {"electrons_per_atom": 4.2, "centre_eV": -4.84, "lower_mark_eV": -6.4, "upper_mark_eV": -3.5}}, "states_at_the_fermi_level_per_eV_per_atom": 0.22, "mean_states_per_eV_per_atom_in_ranges_from_the_fermi_level": {"−1.5 to 0 eV": 0.14, "−0.3 to 0 eV": 0.2, "0 to 0.3 eV": 0.22, "0 to 1.5 eV": 0.31}, "shares_at_the_fermi_level_percent": {"Hf 5d": 41, "Y 4d": 22, "N 2p": 17, "Sc 3d": 16, "the rest": 3}, "states_at_the_fermi_level_per_eV_per_atom_of_its_element": {"Y 4d": 0.3, "Sc 3d": 0.42, "Hf 5d": 0.37, "N 2p": 0.075}}, "structure": {"cell": {"a": 14.326, "b": 3.263, "c": 6.579, "beta": 103.83}, "sites": [["Y", "4i", 0.3348, 0, 0.6696], ["Sc", "2a", 0, 0, 0], ["Hf", "2c", 0, 0, 0.5], ["Hf", "4i", 0.3356, 0, 0.1656], ["N", "4i", 0.1608, 0, 0.5969], ["N", "4i", 0.1676, 0, 0.0676], ["N", "4i", 0.4948, 0, 0.2519]], "relaxed_in": "r²SCAN", "starting_structure": "a calculated one from the Alexandria database"}, "ground_state": {"method": "r²SCAN", "program": "our DFT code", "energy_above_hull_meV_per_atom": 19, "magnetic_order": "none"}, "notes_on_the_results": {"notes": ["Within 1.5 eV of the Fermi level the density of states, per eV and atom and averaged over about 0.1 eV, is highest (0.40) at the upper end of that range. Within 1.5 eV of the Fermi level it is lowest (0.075) at the lower end of that range."]}, "run_times": {"this_property": ["Our DFT code, r²SCAN single point with density of states (12 atoms, 726 k-points, 4,851-point k-mesh for the density of states): 85 s on 16 vCPUs (AMD EPYC)."]}}